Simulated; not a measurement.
{"fragment": "cyclo[C(CHCH3)CHCHCHCH]", "formula": "C7H8", "covered_by": "Si*, 24 in the cell, or 16.1 a nm²", "face": "CoSi₂(111)", "about": "Part of a network of reactions for the thermal atomic layer deposition of CoSi2 on itself. The slab was cut from the crystal at rev-vdW-DF2's lattice (a = 5.349 Å), and is 10.7 Å thick, with its lowest 50% of atoms held and Si outermost. In rev-vdW-DF2 it had the lowest surface energy of 18 endings of 9 low-index faces that aren't polar, each in its smallest cell, at chemical potentials midway between those of the film's equilibria with its two neighbouring solids. In rev-vdW-DF2's tests of this slab with Cl, CO and an adatom, a finer k-mesh than the energies' moved an energy of adsorption by up to 0.02 eV (1.6%), a wider cell (where the site was the same) by 0.01 eV (1.2%), and more held layers by 0.09 eV (7.5%), where the percentages are of those energies' mean size.", "method": "Plane-wave PAW DFT in our DFT code. rev-vdW-DF2 made the structures and vibrations, from starts that learned potentials proposed, and r²SCAN+rVV10, optB88-vdW and RPBE are single points on those structures. optB88-vdW is close kin to rev-vdW-DF2, so their agreement shows little. RPBE has no dispersion, so it binds large fragments too weakly, to the slab and to each other. A star marks what is adsorbed. Energies are electronic, with no zero-point energy unless they say so. PET-MAD ran with D3 dispersion. The slab is Co48Si96, with its lowest 72 atoms held, in a cell of 1.49 nm² by 30 Å, with a dipole correction. Its k-mesh is 2×2 shifted for structures and 3×3 shifted for energies, which are extrapolated from a Gaussian smearing of 0.2 eV. Each energy had a search for lower electronic states. rev-vdW-DF2's also tested for a magnet, and the other methods have spin only where it found one. In a bond or a structure the slab's atoms are marked (s) and the layer's (l), and z is from the slab's highest atom under the layer alone. Atoms count as bonded within 1.22 times the sum of their covalent radii plus 0.1 Å, and hollows of different stacking aren't told apart. Wavenumbers are with the slab held still, so by the reduced mass the stretch of a bond to one of its atoms is too low, by up to about half where that atom is much the lighter. The layer is held still too, so the stretch of a heavy atom's bond to one of its light atoms can be several times too low. The layer serves as the surface. Its atoms stay near their places in the lowest arrangement found in which all touch the slab, and none of the slab's moves by over about 1.8 Å. Each energy is taken against that layer alone. Whatever the equation names is added to the whole layer. Whether such a layer would form, or last at a process's temperature, isn't tested here.", "the_layer_alone_in_rev-vdW-DF2": {"copies_by_their_bonds": {"Si to 1 Si": 12, "Si to 1 Co and 3 Si": 12}, "contacts_of_bonding_length_between_copies": {"Si–Si": 36}}, "known_errors": ["Against 9 binding energies of H, O and small molecules on Ru, Rh and Ir, derived from measurements, the mean absolute error was 0.33 eV (29% of the mean size) in rev-vdW-DF2, 0.49 (43%) in r²SCAN+rVV10, 0.33 (29%) in optB88-vdW and 0.29 (25%) in RPBE. In rev-vdW-DF2, all of them were too strong. RPBE's error is mostly that of NH₃ and two alkanes, which it binds too weakly or not at all. In rev-vdW-DF2, 7 differences between them of over 0.2 eV (0.61 on average) were 25% off, and 100% had the right sign. So rev-vdW-DF2 missed our pass mark (0.2 eV and 25%, with differences under 50% off and 85% right in sign). Trends between faces are barely tested. No measured case had a halogen, a precursor or a large ligand, or was on Mo or a compound.", "That check is of clean faces. Among spectators only two values were checked, water's binding among O on Ru and CO's barrier to burning among O on Rh (with 0.44 of a layer, against the measured 0.5), and the mean absolute error was 0.18 eV (20% of the mean size) in rev-vdW-DF2, 0.33 (37%) in r²SCAN+rVV10, 0.18 (21%) in optB88-vdW and 0.27 (30%) in RPBE. These are too few for a pass.", "A lower arrangement may exist. A fragment that is no step's reactant has seldom had such a start.", "Of 161 random states and tops on covered faces, a search twice as long from another seed found one lower by over 0.1 eV for 29 (18%), by 1.12 eV at most, and only a higher one for 25. It found one for 1 of the 2 that had none.", "In 14 random cases with no spin in the narrower cells, VASP's r²SCAN+rVV10 gave the saddles' heights over their two ends within 0.008 eV of this program's on average (1.0% of their mean size), and 0.04 eV at worst."], "search": "The learned potential PET-MAD relaxed 112 starts, and then 96 changes to the lowest. Another learned potential relaxed the lowest again, with more starts. DFT relaxed 4 of the proposed structures.", "reaction": "cyclo[C(CHCH3)CHCHCHCH](g) → cyclo[C(CHCH3)CHCHCHCH]*", "its_energy_eV": {"covered": {"rev-vdW-DF2": -2.03, "r²SCAN+rVV10": -2.34, "optB88-vdW": -2.08, "RPBE": -0.75, "range": "1.59 eV, 88% of their mean size (0.31 eV without RPBE)", "signs": "agree"}, "clean": {"rev-vdW-DF2": -1.68, "r²SCAN+rVV10": -2.06, "optB88-vdW": -1.61, "RPBE": -0.23}}, "rise_from_the_clean_face_eV": {"rev-vdW-DF2": -0.36, "r²SCAN+rVV10": -0.28, "optB88-vdW": -0.47, "RPBE": -0.52, "range": "0.24 eV, 59% of their mean size (0.19 eV without RPBE)", "signs": "agree"}, "in_rev-vdW-DF2": {"bonded": "C to 1 Si (×2)", "bonded_on_the_clean_face": "C to 1 Si (×2); C to 1 Co", "bonds_to_the_slab_Å": {"C5–Si(l)": [1.96], "C8–Si(l)": [1.96]}, "own_bonds_Å": {"C1–C5": 1.53, "C5–C7": 1.49, "C7–C8": 1.5, "C8–C10": 1.49, "C10–C12": 1.37, "C7–C14": 1.38, "C12–C14": 1.44}, "bader_charge_e": -1.08, "bader_charges_e": {"C1": 0.03, "C5": -0.54, "C7": -0.04, "C8": -0.58, "C10": -0.07, "C12": -0.03, "C14": -0.05}, "work_function_eV": {"the_layer_alone": 5.13, "with_it": 4.64}, "structure_Å": "C1 0.00 0.00 5.31; H2 1.07 -0.18 5.11; H3 -0.53 -0.94 5.11; H4 -0.11 0.24 6.38; C5 -0.56 1.14 4.46; H6 -1.66 1.20 4.59; C7 0.05 2.48 4.74; C8 -0.57 3.82 4.46; H9 -1.64 3.92 4.69; C10 0.36 4.80 5.08; H11 0.19 5.88 5.10; C12 1.45 4.13 5.55; H13 2.33 4.58 6.01; C14 1.26 2.71 5.36; H15 1.95 1.94 5.69; Si(l) -0.41 0.67 2.56; Si(l) -0.41 4.27 2.56"}, "notes": ["Some of the clean face's values are from a cell of another width."], "run_times": ["a search for a fragment's layers with the learned potential PET-MAD (179 atoms): 16,302 s on 16 vCPUs (Intel Xeon).", "anneals by molecular dynamics, and relaxations with a learned potential, and not DFT (168 atoms): 153 s on one shared H100.", "relaxations with a learned potential, and not DFT, 2 runs (168 to 183 atoms): 1 to 32 s each on one shared H100.", "rev-vdW-DF2 relaxation of a slab in our DFT code, 6 runs (168 to 183 atoms): 102 to 476 s each on 16 vCPUs (AMD EPYC, Intel Xeon).", "rev-vdW-DF2 single point on a slab in our DFT code, with a search for lower electronic states, 4 runs (168 to 183 atoms): 54 to 1,607 s each on 16 vCPUs (AMD EPYC, Intel Xeon).", "a search for a fragment's poses with the learned potential PET-MAD (183 atoms): 1,758 s on 16 vCPUs (Intel Xeon).", "r²SCAN+rVV10 single point on a slab in our DFT code, with a search for lower electronic states, 2 runs (168 to 183 atoms): 435 to 459 s each on 16 vCPUs (AMD EPYC, Intel Xeon).", "optB88-vdW single point on a slab in our DFT code, with a search for lower electronic states, 2 runs (168 to 183 atoms): 75 to 211 s each on 16 vCPUs (AMD EPYC, Intel Xeon).", "RPBE single point on a slab in our DFT code, with a search for lower electronic states, 2 runs (168 to 183 atoms): 89 to 129 s each on 16 vCPUs (Intel Xeon).", "rev-vdW-DF2 force constants of an adsorbate by finite differences in our DFT code, 3 runs (183 atoms): 1,334 to 1,909 s each on 16 vCPUs (AMD EPYC, Intel Xeon)."]}